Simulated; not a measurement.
{"material": "amorphous SiO₂/largely crystalline HfO₂ with an oxide layer of 50% Dy and 50% Ge", "family": "dipole layers between amorphous silica and largely crystalline hafnia", "design": {"dopant": "Ge", "codopant": "Dy", "share": 50}, "added_cations_1e14_per_cm2": {"Dy": 3.63, "Ge": 3.63}, "method": "Learned potentials made this structure. NEP89 quenched the two films, and PET-MAD relaxed them, and then, with every mass set to 25 u, melted the middle of the stack at 5000 K, held it at 3200 K for 4.5 ps, cooled it to 1400 K in 9 ps and then to 100 K, and relaxed it. r²SCAN in our DFT code at 500 eV (PAW, Γ point, dipole correction) then relaxed it for up to 12 steps, towards 0.12 eV/Å. Atoms tagged 0 stayed where the potentials put them, and those tagged 2 moved as one body. The undoped stacks' and crystalline oxides' values were calculated beforehand in our DFT code, with the same PAW files. A threshold shift is the vacuum step of a blank, which is the same stack with a layer of HfO₂, less this stack's. The learned potential is poor for open 4f shells, so it melted Y in place of Dy, and only the DFT relaxation tells the two apart. There Dy is trivalent, with its 4f electrons held in the core, so their levels are left out of the gap.", "check_against_measurements": "This method missed its check: for six elements, differences between mean shifts were 0.32 V off, where 0.25 was allowed and predicting no change gives 0.44. That supports a large change's direction, and not its size. The other quantities are unchecked. Measured with Dy alone, in other stacks: about −0.25 V from a 1 nm cap, of which an unknown share reached the interface (Van Elshocht et al., Journal of Vacuum Science and Technology B 27, 209, 2009). No measured shift was compared for Ge.", "limits": "There is no silicon channel, gate metal or fixed charge, and the layer was put at the interface by hand. The potentials have no explicit long-range electrostatics. PET-MAD's energies favour large dipoles more than r²SCAN's do, so it probably exaggerates differences between layers. The slab's free faces can set its gap. The melt's height is fixed by an assumed volume for each oxide, which the added thickness mostly repeats.", "note": "This is one small glass. Its step scatters from glass to glass by 0.6 to 1.2 V, depending on the layer, so only the mean of many is a prediction. A state's shares are as our DFT code divides it among the atoms, and another division would give other shares.", "caution": "Some of these results are doubtful; see the notes after them.", "zero_of_the_shifts": "The blank only adds HfO₂ to HfO₂, which should shift nothing, yet its vacuum step lies 0.26 ± 0.05 V from that of the stack with no layer, for an unknown cause. So the zero of these shifts is unsure by about that much, and those from the blank were mostly more negative than the measured ones. This layer's mean shift is negative from the blank and positive from the stack with no layer, so the calculation doesn't show which way it moves a threshold.", "threshold_shift_of_all_cells_V": {"mean": -0.188, "standard_error": 0.068, "cells": 127, "mean_from_the_stack_with_no_layer": 0.074}, "r2SCAN": {"vacuum_step_hafnia_less_silica_eV": -2.077, "slab_gap_eV": 3.76, "highest_filled_state_shares": {"O": 0.95, "Si": 0.03, "Hf": 0.0, "Ge": 0.0, "Dy": 0.02}, "lowest_empty_state_shares": {"O": 0.52, "Si": 0.0, "Hf": 0.27, "Ge": 0.19, "Dy": 0.02}, "threshold_shift_V": 1.109, "largest_force_left_eV_per_angstrom": 0.085, "dopants": {"Dy": {"effective_coordination_number": 5.63, "oxygen_bond_angstrom": 2.284, "share_of_its_oxygens_on_Si": 0.36, "share_of_its_oxygens_on_Hf": 0.68}, "Ge": {"effective_coordination_number": 3.96, "oxygen_bond_angstrom": 1.756, "share_of_its_oxygens_on_Si": 0.4, "share_of_its_oxygens_on_Hf": 0.47}}, "Si_O_Si_bridges": 40, "oxygens_on_one_Si": 16, "O_O_bonds": 0}, "structure_from_the_learned_potentials": {"cell_angstrom": [10.5, 10.5, 29.0], "elements": "O O O Si O O Si O O Si Si Si O O Si Si O Si O Si O Si Si Si O O Si O Si O O O Si Si O O Si O O Si O O Si O O O O O O O O O O Si O Si Si O O Si O O O O O O O O Si O O O O Hf Hf O O O O O O O O Hf Hf O O Hf O O O Hf O O O O Hf Hf O O O O Hf O Hf O O O Hf O Hf Hf O O O O O Hf Hf Hf O O O Hf Hf O O Hf O Hf O O O Hf O Hf O O O O Hf O Hf O O Ge O Dy O O O Ge O O O Dy O O Ge O O O Ge Dy O Dy", "tags": "0110111100111100010000100000110111010111101111010000110011100111100010102121122122212112121111111122221112222122121112211221221112222211211222111111111111111111111111", "positions_angstrom": [[9.99, 1.163, 5.354], [6.491, 1.497, 10.642], [4.507, 9.204, 14.504], [6.334, 0.602, 7.144], [0.238, 6.863, 13.694], [8.604, 7.611, 12.02], [8.125, 6.083, 11.722], [2.54, 6.354, 12.458], [8.33, 4.993, 7.846], [7.31, 4.896, 9.11], [10.428, 1.73, 9.272], [4.119, 8.633, 9.73], [2.326, 7.667, 14.732], [0.928, 0.514, 9.575], [10.016, 8.405, 7.734], [2.273, 7.023, 6.964], [2.165, 5.665, 6.066], [7.964, 9.032, 12.434], [5.89, 4.426, 8.43], [10.462, 2.546, 6.143], [2.137, 4.033, 8.135], [7.879, 7.685, 5.92], [3.805, 6.066, 11.509], [8.198, 4.75, 6.229], [9.816, 9.944, 7.234], [5.176, 10.099, 6.592], [4.969, 8.501, 6.814], [7.59, 0.715, 6.125], [7.951, 2.193, 10.67], [7.302, 6.06, 10.272], [8.616, 7.689, 7.358], [3.932, 1.682, 15.359], [0.223, 4.338, 11.141], [1.784, 6.384, 13.892], [2.608, 6.528, 8.489], [0.182, 3.003, 10.237], [9.007, 10.452, 5.908], [0.937, 3.915, 12.512], [3.465, 4.97, 10.351], [6.41, 10.488, 10.066], [1.097, 9.318, 11.671], [3.49, 7.952, 6.369], [6.022, 9.566, 14.759], [9.112, 10.052, 13.063], [8.935, 1.287, 9.751], [7.695, 3.767, 18.225], [8.546, 9.016, 5.157], [9.36, 5.086, 11.562], [6.987, 0.029, 8.509], [0.841, 7.789, 7.013], [8.214, 6.169, 5.387], [1.482, 3.083, 5.782], [4.892, 9.983, 10.215], [2.663, 1.132, 16.192], [6.249, 7.796, 6.076], [5.566, 3.624, 7.031], [2.28, 5.173, 9.281], [7.028, 8.742, 13.74], [10.444, 8.554, 9.305], [2.477, 4.132, 6.55], [10.492, 2.224, 7.726], [7.794, 3.63, 10.004], [2.581, 9.031, 9.466], [4.278, 7.463, 10.835], [4.98, 5.365, 12.327], [5.664, 2.043, 7.344], [4.088, 3.887, 6.403], [4.992, 8.235, 8.402], [1.114, 9.46, 10.08], [6.736, 4.058, 5.983], [0.945, 5.395, 10.149], [9.41, 3.754, 5.799], [3.588, 0.485, 21.829], [1.092, 2.22, 18.303], [2.175, 5.742, 22.314], [5.18, 6.021, 15.156], [4.837, 2.196, 19.984], [8.796, 2.243, 23.794], [8.798, 9.239, 23.795], [10.224, 2.305, 19.804], [1.06, 0.492, 22.029], [6.311, 3.994, 22.03], [0.738, 9.243, 23.841], [0.837, 3.429, 14.406], [10.092, 0.492, 23.421], [0.462, 1.376, 13.694], [5.08, 7.094, 18.202], [2.176, 9.242, 22.315], [10.25, 8.648, 19.015], [8.797, 5.744, 23.796], [7.6, 2.314, 20.241], [6.488, 9.322, 18.349], [10.155, 8.762, 15.681], [8.497, 2.255, 12.21], [7.588, 5.668, 20.047], [1.527, 2.333, 16.113], [6.589, 5.717, 18.095], [6.329, 2.136, 18.607], [8.839, 7.486, 21.837], [3.546, 9.24, 23.787], [8.84, 0.488, 21.838], [0.738, 2.243, 23.842], [3.541, 7.715, 19.569], [7.72, 7.491, 18.123], [8.962, 3.832, 19.779], [6.312, 0.494, 22.029], [3.586, 3.989, 21.831], [1.058, 3.992, 22.026], [4.839, 7.492, 23.416], [5.165, 4.291, 18.576], [7.428, 9.243, 22.322], [2.174, 2.243, 22.314], [7.64, 5.422, 16.323], [5.986, 2.242, 23.843], [2.859, 5.826, 20.147], [10.105, 3.74, 17.631], [7.755, 9.092, 20.16], [4.839, 0.491, 23.415], [10.092, 3.992, 23.42], [8.413, 3.549, 16.244], [2.327, 2.233, 20.069], [1.061, 7.491, 22.028], [6.313, 7.494, 22.031], [3.572, 3.948, 19.715], [4.839, 3.992, 23.415], [5.986, 5.742, 23.843], [2.03, 10.194, 15.826], [0.81, 8.996, 17.259], [0.31, 0.412, 17.958], [7.426, 2.243, 22.321], [3.544, 2.24, 23.785], [3.546, 5.743, 23.786], [0.739, 5.741, 23.841], [10.092, 7.491, 23.42], [2.019, 4.222, 18.271], [8.914, 7.398, 19.718], [3.588, 7.488, 21.83], [4.969, 9.188, 19.78], [7.673, 0.494, 18.283], [8.837, 3.99, 21.838], [7.427, 5.743, 22.323], [5.986, 9.244, 23.842], [3.786, 0.457, 19.65], [2.443, 9.363, 20.178], [0.296, 6.591, 16.997], [0.598, 5.252, 18.014], [6.378, 0.64, 14.461], [4.092, 7.706, 15.984], [2.86, 1.166, 17.842], [5.214, 0.471, 18.139], [7.308, 9.601, 11.09], [9.225, 1.299, 13.479], [7.435, 5.693, 13.195], [6.451, 2.593, 16.528], [5.94, 3.418, 14.022], [9.32, 0.241, 19.646], [2.023, 4.999, 14.723], [2.597, 8.096, 17.792], [5.617, 2.077, 15.079], [6.266, 9.038, 16.312], [10.204, 5.601, 19.527], [9.776, 4.471, 15.038], [5.828, 5.178, 13.813], [0.944, 9.326, 13.81], [8.725, 1.997, 15.009], [9.265, 6.745, 15.247]]}, "structure_after_r2SCAN": {"cell_angstrom": [10.5, 10.5, 29.0], "elements": "O O O Si O O Si O O Si Si Si O O Si Si O Si O Si O Si Si Si O O Si O Si O O O Si Si O O Si O O Si O O Si O O O O O O O O O O Si O Si Si O O Si O O O O O O O O Si O O O O Hf Hf O O O O O O O O Hf Hf O O Hf O O O Hf O O O O Hf Hf O O O O Hf O Hf O O O Hf O Hf Hf O O O O O Hf Hf Hf O O O Hf Hf O O Hf O Hf O O O Hf O Hf O O O O Hf O Hf O O Ge O Dy O O O Ge O O O Dy O O Ge O O O Ge Dy O Dy", "tags": "0110111100111100010000100000110111010111101111010000110011100111100010102121122122212112121111111122221112222122121112211221221112222211211222111111111111111111111111", "positions_angstrom": [[9.99, 1.163, 5.354], [6.518, 1.461, 10.678], [4.683, 9.056, 14.062], [6.334, 0.602, 7.144], [0.329, 6.891, 13.5], [8.806, 7.607, 11.843], [8.234, 6.101, 11.623], [2.717, 6.311, 12.513], [8.33, 4.993, 7.846], [7.31, 4.896, 9.11], [10.435, 1.719, 9.25], [4.112, 8.669, 9.691], [2.331, 7.697, 14.688], [0.946, 0.516, 9.534], [10.016, 8.405, 7.734], [2.273, 7.023, 6.964], [2.165, 5.665, 6.066], [8.134, 9.008, 12.25], [5.89, 4.426, 8.43], [10.462, 2.546, 6.143], [2.137, 4.033, 8.135], [7.879, 7.685, 5.92], [3.88, 6.071, 11.449], [8.198, 4.75, 6.229], [9.816, 9.944, 7.234], [5.176, 10.099, 6.592], [4.969, 8.501, 6.814], [7.59, 0.715, 6.125], [7.959, 2.188, 10.641], [7.355, 6.086, 10.228], [8.616, 7.689, 7.358], [4.064, 1.672, 14.957], [0.274, 4.34, 11.058], [1.829, 6.394, 13.852], [2.608, 6.528, 8.489], [0.212, 2.983, 10.209], [9.007, 10.452, 5.908], [1.129, 3.977, 12.36], [3.465, 4.962, 10.336], [6.404, 10.479, 10.048], [1.274, 9.256, 11.53], [3.49, 7.952, 6.369], [6.141, 9.519, 14.441], [9.283, 10.053, 12.788], [8.942, 1.282, 9.725], [7.825, 3.801, 17.852], [8.546, 9.016, 5.157], [9.396, 5.021, 11.525], [6.987, 0.029, 8.509], [0.841, 7.789, 7.013], [8.214, 6.169, 5.387], [1.482, 3.083, 5.782], [4.877, 10.009, 10.21], [2.823, 1.144, 15.846], [6.249, 7.796, 6.076], [5.566, 3.624, 7.031], [2.291, 5.175, 9.262], [7.31, 8.682, 13.628], [10.451, 8.555, 9.295], [2.477, 4.132, 6.55], [10.492, 2.224, 7.726], [7.773, 3.625, 9.996], [2.61, 9.074, 9.282], [4.234, 7.5, 10.789], [5.167, 5.409, 12.135], [5.664, 2.043, 7.344], [4.088, 3.887, 6.403], [4.992, 8.235, 8.402], [1.171, 9.456, 9.963], [6.736, 4.058, 5.983], [0.928, 5.43, 10.071], [9.41, 3.754, 5.799], [3.744, 0.515, 21.435], [1.232, 2.238, 17.925], [2.332, 5.772, 21.92], [5.215, 5.936, 15.008], [4.967, 2.226, 19.626], [8.952, 2.273, 23.399], [8.954, 9.269, 23.4], [10.354, 2.338, 19.394], [1.216, 0.522, 21.634], [6.468, 4.023, 21.635], [0.894, 9.273, 23.446], [0.874, 3.448, 14.2], [10.248, 0.521, 23.027], [0.603, 1.379, 13.441], [5.21, 7.118, 17.89], [2.332, 9.272, 21.92], [10.388, 8.676, 18.655], [8.953, 5.773, 23.402], [7.755, 2.341, 19.859], [6.624, 9.351, 18.026], [10.192, 8.845, 15.391], [8.553, 2.28, 12.156], [7.728, 5.702, 19.668], [1.679, 2.323, 15.784], [6.699, 5.742, 17.717], [6.457, 2.165, 18.259], [8.996, 7.516, 21.442], [3.702, 9.269, 23.393], [8.996, 0.517, 21.444], [0.894, 2.273, 23.448], [3.682, 7.728, 19.213], [7.864, 7.516, 17.719], [9.108, 3.868, 19.389], [6.468, 0.524, 21.634], [3.743, 4.019, 21.436], [1.215, 4.022, 21.632], [4.996, 7.522, 23.021], [5.302, 4.302, 18.211], [7.584, 9.273, 21.927], [2.33, 2.273, 21.919], [7.686, 5.447, 15.958], [6.142, 2.272, 23.448], [2.995, 5.841, 19.782], [10.246, 3.762, 17.202], [7.902, 9.108, 19.779], [4.995, 0.521, 23.02], [10.248, 4.021, 23.026], [8.481, 3.574, 15.884], [2.461, 2.262, 19.692], [1.217, 7.521, 21.634], [6.469, 7.523, 21.636], [3.697, 3.971, 19.321], [4.996, 4.021, 23.021], [6.142, 5.771, 23.449], [2.218, 10.191, 15.514], [0.94, 8.974, 16.898], [0.509, 0.41, 17.615], [7.582, 2.273, 21.926], [3.701, 2.27, 23.39], [3.703, 5.773, 23.391], [0.896, 5.771, 23.446], [10.248, 7.521, 23.026], [2.15, 4.259, 17.889], [9.056, 7.412, 19.314], [3.745, 7.517, 21.435], [5.107, 9.217, 19.432], [7.813, 0.513, 17.915], [8.993, 4.02, 21.444], [7.583, 5.772, 21.928], [6.142, 9.274, 23.448], [3.923, 0.483, 19.278], [2.583, 9.398, 19.799], [0.316, 6.646, 16.636], [0.724, 5.274, 17.576], [6.494, 0.593, 14.121], [4.226, 7.727, 15.72], [3.041, 1.227, 17.481], [5.363, 0.494, 17.797], [7.321, 9.524, 10.989], [9.37, 1.261, 13.302], [7.547, 5.828, 13.119], [6.543, 2.576, 16.188], [6.175, 3.431, 13.743], [9.469, 0.262, 19.248], [1.991, 5.02, 14.719], [2.721, 8.068, 17.474], [5.753, 2.05, 14.725], [6.276, 9.061, 16.017], [10.341, 5.616, 19.116], [9.763, 4.5, 14.648], [5.952, 5.194, 13.649], [1.068, 9.351, 13.606], [8.924, 1.903, 14.869], [9.217, 6.841, 14.898]]}, "notes_on_the_results": {"known_limit": "Where our DFT code holds a lanthanide's 4f shell in the core, it uses pslibrary's PAW files with an added f projector. That projector was set by agreement with VASP, so a repeat in VASP isn't wholly independent. "}, "run_times": ["melt and quench of 2 cells with the learned potential PET-MAD, 64 runs (166 atoms): 1,964 to 5,375 s each on 4 vCPUs (AMD EPYC, Intel Xeon).", "r²SCAN relaxation in our DFT code, 128 runs (166 atoms): 105 to 1,311 s each on 16 vCPUs (AMD EPYC, Intel Xeon).", "HSE06 single point in our DFT code, 4 runs (166 atoms): 472 to 553 s each on 16 vCPUs (AMD EPYC)."]}